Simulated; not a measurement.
{"material": "monolayer h-BN on Ti₃C₂Cl₂", "family": "monolayer boron nitride on conductors", "design": {"channel": "h-BN", "contact": "Ti3C2Cl2", "face": null}, "system": "monolayer h-BN on Ti₃C₂Cl₂", "channel": "h-BN", "contact": "Ti₃C₂Cl₂", "contact_structure": "chlorine-ended MXene", "contact_face": "(0001)", "method": "One unstrained sheet on a slab of the contact, relaxed in r²SCAN+rVV10 by our DFT code, with 0.1 eV of Gaussian smearing, from a structure that the learned potential PET-MAD had chosen and relaxed. The free sheet's HSE06 band edges, with spin–orbit shifts from r²SCAN in VASP, are placed by the electrostatic potential at the sheet's innermost atoms. The values are the cells' weighted mean.", "check_against_measurements": {"summary": "Against published spectra on nine clean conductors (graphite, and faces of Cu, Ni, Pt, Ir, Rh and Ru, such as those of Fernandez et al.), the hole barriers were all too low, by 0.49 eV on average. The change from one contact to another was 0.40 eV off (root mean square), against 0.93 for predicting no change, or 0.39 against 0.52 without Ni. Rh counts at the upper of its two bands, and Ru at an upper band that was read by eye from a figure of Brugger et al. (2008). With the value that they state, the change is 1.14 eV off, against 1.44. A tenth measured contact gave no result. The other properties, the metallic compounds and the layered conductors but graphite weren't compared. These figures are from single relaxations, with no second start close to the contact.", "properties": {"hole barrier": {"bar": "missed, with an error in a change of 1.14 eV if Ru counts at its source's own value, against a bar of 0.40 and 1.44 for predicting no change, though the least resolved change rests on the 0.40 eV that its upper band gives", "least_change_taken_as_resolved": "0.4 eV"}}}, "known_limit": "A grown sheet's large moiré, with its tightly and loosely bound regions, isn't represented. Free h-BN's calculated conduction edge lies at Γ and near the vacuum level, so it is probably a diffuse state outside the sheet, which a contact would move. It was shifted rigidly all the same. The barrier to the sheet's own band at K is about 0.5 eV higher.", "limits": "This is an ideal, clean and static contact to an undoped sheet, unlike a metal that is evaporated straight onto one. The free sheet's edges are moved rigidly, which leaves out the contact's screening of the gap and the mixing of their states. Barriers read from transistors can be far lower. Only pure Fe, Co and Ni have spin, and no charge density wave is looked for, though a contact's free top layer can relax into one. The sheet can shift one thin slab's work function by up to about 0.3 eV.", "definitions": "The electron barrier is the sheet's conduction edge less the Fermi level, and the hole barrier the Fermi level less its valence edge. The spacing is between the two facing planes of atoms. The work of separation parts the two without letting either relax.", "free_sheet": {"structure": "honeycomb", "lattice_A": [2.499, 2.499], "ionisation_energy_eV": 6.576, "electron_affinity_eV": 0.955}, "values": {"electron_barrier_eV": 3.494, "hole_barrier_eV": 2.126, "work_function_of_slab_underside_eV": 4.536, "vacuum_level_change_on_adding_sheet_eV": -0.046, "rigid_work_of_separation_J_per_m2": 0.274, "spacing_between_outer_planes_A": 3.318}, "cells": [{"contact_thickness": "1 layer", "contact_strains": [0.0011, 0.0011], "area_A2": 113.61, "weight": 1, "values": {"electron_barrier_eV": 3.494, "hole_barrier_eV": 2.126, "work_function_of_slab_underside_eV": 4.536, "vacuum_level_change_on_adding_sheet_eV": -0.046, "rigid_work_of_separation_J_per_m2": 0.274, "spacing_between_outer_planes_A": 3.318}, "largest_force_eV_per_A": 0.015, "structure_from_learned_potential": {"cell_A": [[-3.749, 10.823, 0.0], [-7.498, -8.658, 0.0], [0.0, 0.0, 25.351]], "symbols": ["B", "N", "B", "N", "B", "N", "B", "N", "B", "N", "B", "N", "B", "N", "B", "N", "B", "N", "B", "N", "B", "N", "B", "N", "B", "N", "B", "N", "B", "N", "B", "N", "B", "N", "B", "N", "B", "N", "B", "N", "B", "N", "Cl", "Cl", "Cl", "Cl", "Cl", "Cl", "Cl", "Cl", "Cl", "Cl", "Cl", "Cl", "Cl", "Ti", "Ti", "Ti", "Ti", "Ti", "Ti", "Ti", "Ti", "Ti", "Ti", "Ti", "Ti", "Ti", "C", "C", "C", "C", "C", "C", "C", "C", "C", "C", "C", "C", "C", "Ti", "Ti", "Ti", "Ti", "Ti", "Ti", "Ti", "Ti", "Ti", "Ti", "Ti", "Ti", "Ti", "C", "C", "C", "C", "C", "C", "C", "C", "C", "C", "C", "C", "C", "Ti", "Ti", "Ti", "Ti", "Ti", "Ti", "Ti", "Ti", "Ti", "Ti", "Ti", "Ti", "Ti", "Cl", "Cl", "Cl", "Cl", "Cl", "Cl", "Cl", "Cl", "Cl", "Cl", "Cl", "Cl", "Cl"], "positions_A": [[-11.394, -3.187, 18.292], [-11.395, -1.743, 18.284], [-12.645, -1.022, 18.288], [-12.645, 0.422, 18.3], [-13.894, 1.144, 18.29], [-13.894, 2.587, 18.31], [-15.143, 3.308, 18.277], [-15.143, 4.751, 18.294], [-10.145, -1.022, 18.269], [-10.146, 0.422, 18.276], [-11.395, 1.144, 18.304], [-11.396, 2.586, 18.339], [-12.644, 3.308, 18.335], [-12.644, 4.75, 18.352], [-13.893, 5.472, 18.319], [-13.894, 6.914, 18.31], [-8.897, 1.143, 18.261], [-8.897, 2.586, 18.294], [-10.146, 3.307, 18.325], [-10.146, 4.75, 18.342], [-11.395, 5.471, 18.337], [-11.394, 6.914, 18.312], [-12.644, 7.635, 18.292], [-12.645, 9.079, 18.259], [-7.647, 3.307, 18.28], [-7.647, 4.75, 18.299], [-8.896, 5.471, 18.311], [-8.896, 6.914, 18.292], [-10.145, 7.635, 18.278], [-10.145, 9.079, 18.24], [-11.395, 9.8, 18.235], [-11.396, 11.244, 18.228], [-5.146, 3.307, 18.276], [-5.146, 4.75, 18.288], [-6.397, 5.471, 18.289], [-6.396, 6.915, 18.286], [-7.646, 7.636, 18.279], [-7.645, 9.08, 18.266], [-8.895, 9.801, 18.242], [-8.895, 11.245, 18.238], [-10.146, 11.966, 18.233], [-10.146, 13.409, 18.256], [-0.001, -0.003, 15.034], [-1.734, 2.663, 15.036], [-3.178, -0.169, 15.029], [-4.618, -2.996, 15.026], [-6.058, -5.828, 15.034], [-3.464, 5.327, 15.027], [-4.907, 2.494, 15.026], [-6.348, -0.334, 15.024], [-7.789, -3.161, 15.03], [-5.194, 7.991, 15.025], [-6.635, 5.161, 15.025], [-8.075, 2.328, 15.028], [-9.517, -0.5, 15.025], [-9.614, 1.332, 13.319], [-7.595, -6.826, 13.322], [-1.539, -0.999, 13.32], [-6.73, 6.994, 13.318], [-8.172, 4.163, 13.32], [-1.828, 4.496, 13.321], [-3.27, 1.666, 13.32], [-4.711, -1.165, 13.318], [-6.153, -3.995, 13.32], [-3.558, 7.16, 13.318], [-5.0, 4.33, 13.318], [-6.442, 1.499, 13.318], [-7.884, -1.332, 13.318], [-3.654, 8.99, 12.284], [-1.634, 0.832, 12.286], [-3.077, -1.999, 12.283], [-4.52, -4.83, 12.284], [-9.711, 3.163, 12.286], [-3.365, 3.495, 12.285], [-4.807, 0.665, 12.283], [-6.249, -2.167, 12.283], [-7.692, -4.997, 12.287], [-5.096, 6.159, 12.283], [-6.538, 3.329, 12.283], [-7.98, 0.498, 12.282], [-9.422, -2.333, 12.284], [-0.001, 0.002, 11.013], [-1.731, 2.665, 11.013], [-3.173, -0.165, 11.012], [-4.615, -2.996, 11.012], [-6.058, -5.827, 11.013], [-3.462, 5.329, 11.012], [-4.903, 2.499, 11.012], [-6.346, -0.332, 11.011], [-7.788, -3.163, 11.012], [-5.192, 7.994, 11.012], [-6.634, 5.163, 11.012], [-8.077, 2.333, 11.012], [-9.518, -0.498, 11.012], [-9.613, 1.332, 9.74], [-7.594, -6.827, 9.74], [-1.538, -0.999, 9.74], [-6.729, 6.993, 9.74], [-8.171, 4.163, 9.74], [-1.826, 4.496, 9.74], [-3.268, 1.665, 9.74], [-4.71, -1.166, 9.74], [-6.152, -3.996, 9.74], [-3.557, 7.16, 9.74], [-4.999, 4.329, 9.74], [-6.441, 1.498, 9.74], [-7.883, -1.332, 9.74], [-3.653, 8.991, 8.698], [-1.634, 0.832, 8.698], [-3.076, -1.998, 8.698], [-4.518, -4.829, 8.698], [-9.709, 3.164, 8.698], [-3.365, 3.497, 8.698], [-4.807, 0.666, 8.698], [-6.249, -2.165, 8.698], [-7.69, -4.995, 8.698], [-5.095, 6.161, 8.698], [-6.537, 3.33, 8.698], [-7.979, 0.5, 8.698], [-9.421, -2.331, 8.698], [0.0, 0.0, 7.0], [-1.73, 2.664, 7.0], [-3.172, -0.166, 7.0], [-4.614, -2.997, 7.0], [-6.056, -5.828, 7.0], [-3.461, 5.328, 7.0], [-4.903, 2.498, 7.0], [-6.345, -0.333, 7.0], [-7.787, -3.164, 7.0], [-5.191, 7.992, 7.0], [-6.633, 5.162, 7.0], [-8.075, 2.331, 7.0], [-9.517, -0.5, 7.0]]}, "structure_after_dft": {"cell_A": [[-3.749, 10.823, 0.0], [-7.498, -8.658, 0.0], [0.0, 0.0, 25.351]], "symbols": ["B", "N", "B", "N", "B", "N", "B", "N", "B", "N", "B", "N", "B", "N", "B", "N", "B", "N", "B", "N", "B", "N", "B", "N", "B", "N", "B", "N", "B", "N", "B", "N", "B", "N", "B", "N", "B", "N", "B", "N", "B", "N", "Cl", "Cl", "Cl", "Cl", "Cl", "Cl", "Cl", "Cl", "Cl", "Cl", "Cl", "Cl", "Cl", "Ti", "Ti", "Ti", "Ti", "Ti", "Ti", "Ti", "Ti", "Ti", "Ti", "Ti", "Ti", "Ti", "C", "C", "C", "C", "C", "C", "C", "C", "C", "C", "C", "C", "C", "Ti", "Ti", "Ti", "Ti", "Ti", "Ti", "Ti", "Ti", "Ti", "Ti", "Ti", "Ti", "Ti", "C", "C", "C", "C", "C", "C", "C", "C", "C", "C", "C", "C", "C", "Ti", "Ti", "Ti", "Ti", "Ti", "Ti", "Ti", "Ti", "Ti", "Ti", "Ti", "Ti", "Ti", "Cl", "Cl", "Cl", "Cl", "Cl", "Cl", "Cl", "Cl", "Cl", "Cl", "Cl", "Cl", "Cl"], "positions_A": [[-11.393, -3.186, 18.286], [-11.393, -1.742, 18.277], [-12.643, -1.02, 18.282], [-12.643, 0.423, 18.307], [-13.892, 1.144, 18.304], [-13.892, 2.588, 18.333], [-15.142, 3.309, 18.3], [-15.142, 4.752, 18.309], [-10.144, -1.021, 18.28], [-10.144, 0.423, 18.299], [-11.394, 1.145, 18.328], [-11.394, 2.587, 18.374], [-12.643, 3.309, 18.368], [-12.643, 4.752, 18.382], [-13.892, 5.473, 18.337], [-13.892, 6.916, 18.316], [-8.895, 1.144, 18.291], [-8.895, 2.587, 18.324], [-10.144, 3.308, 18.363], [-10.144, 4.751, 18.377], [-11.393, 5.473, 18.37], [-11.393, 6.915, 18.337], [-12.643, 7.637, 18.308], [-12.643, 9.08, 18.275], [-7.645, 3.308, 18.299], [-7.645, 4.751, 18.307], [-8.894, 5.472, 18.331], [-8.894, 6.915, 18.307], [-10.144, 7.637, 18.3], [-10.144, 9.08, 18.261], [-11.394, 9.802, 18.259], [-11.394, 11.245, 18.254], [-5.144, 3.308, 18.282], [-5.145, 4.751, 18.278], [-6.395, 5.473, 18.282], [-6.395, 6.916, 18.276], [-7.644, 7.637, 18.282], [-7.644, 9.081, 18.275], [-8.894, 9.802, 18.261], [-8.893, 11.246, 18.259], [-10.144, 11.967, 18.257], [-10.144, 13.41, 18.27], [0.001, -0.002, 14.988], [-1.732, 2.665, 14.989], [-3.174, -0.168, 14.986], [-4.614, -2.996, 14.985], [-6.054, -5.826, 14.988], [-3.462, 5.329, 14.985], [-4.904, 2.497, 14.985], [-6.345, -0.333, 14.983], [-7.787, -3.16, 14.986], [-5.191, 7.991, 14.985], [-6.632, 5.162, 14.985], [-8.072, 2.33, 14.986], [-9.516, -0.5, 14.985], [-9.613, 1.332, 13.289], [-7.594, -6.826, 13.29], [-1.538, -0.999, 13.289], [-6.729, 6.994, 13.288], [-8.171, 4.163, 13.289], [-1.826, 4.496, 13.289], [-3.269, 1.665, 13.289], [-4.71, -1.165, 13.288], [-6.152, -3.996, 13.289], [-3.557, 7.16, 13.288], [-4.999, 4.33, 13.288], [-6.441, 1.499, 13.288], [-7.882, -1.332, 13.288], [-3.653, 8.992, 12.268], [-1.634, 0.833, 12.269], [-3.076, -1.998, 12.268], [-4.518, -4.828, 12.268], [-9.709, 3.164, 12.269], [-3.364, 3.497, 12.268], [-4.806, 0.666, 12.267], [-6.248, -2.165, 12.267], [-7.69, -4.995, 12.269], [-5.095, 6.161, 12.267], [-6.537, 3.331, 12.267], [-7.979, 0.5, 12.267], [-9.421, -2.331, 12.268], [0.0, 0.0, 11.001], [-1.73, 2.664, 11.001], [-3.172, -0.166, 11.001], [-4.614, -2.997, 11.001], [-6.056, -5.828, 11.001], [-3.46, 5.328, 11.001], [-4.902, 2.498, 11.001], [-6.344, -0.333, 11.0], [-7.786, -3.164, 11.001], [-5.191, 7.992, 11.001], [-6.633, 5.162, 11.001], [-8.075, 2.331, 11.001], [-9.517, -0.499, 11.001], [-9.613, 1.332, 9.733], [-7.594, -6.827, 9.733], [-1.538, -0.999, 9.733], [-6.729, 6.993, 9.733], [-8.171, 4.163, 9.733], [-1.826, 4.496, 9.733], [-3.268, 1.665, 9.733], [-4.71, -1.166, 9.733], [-6.152, -3.996, 9.733], [-3.557, 7.16, 9.733], [-4.999, 4.329, 9.733], [-6.441, 1.498, 9.733], [-7.883, -1.332, 9.733], [-3.653, 8.991, 8.713], [-1.634, 0.832, 8.713], [-3.076, -1.998, 8.713], [-4.518, -4.829, 8.713], [-9.709, 3.164, 8.713], [-3.365, 3.497, 8.713], [-4.807, 0.666, 8.713], [-6.249, -2.165, 8.713], [-7.69, -4.995, 8.713], [-5.095, 6.161, 8.713], [-6.537, 3.33, 8.713], [-7.979, 0.5, 8.713], [-9.421, -2.331, 8.713], [0.0, 0.0, 7.015], [-1.73, 2.664, 7.015], [-3.172, -0.166, 7.015], [-4.614, -2.997, 7.015], [-6.056, -5.828, 7.015], [-3.461, 5.328, 7.015], [-4.903, 2.498, 7.015], [-6.345, -0.333, 7.015], [-7.787, -3.164, 7.015], [-5.191, 7.992, 7.015], [-6.633, 5.162, 7.015], [-8.075, 2.331, 7.015], [-9.517, -0.5, 7.015]]}}], "run_times": ["starting structure from the learned potential PET-MAD (133 atoms): 36 s on 16 vCPUs (Intel Xeon).", "r²SCAN+rVV10 relaxation in our DFT code (133 atoms): 143 s on 60 vCPUs (AMD EPYC).", "r²SCAN+rVV10 single point in our DFT code (133 atoms): 120 s on 60 vCPUs (AMD EPYC).", "r²SCAN+rVV10 single points on the whole and its two parts in our DFT code (133 atoms): 111 s on 60 vCPUs (AMD EPYC)."]}